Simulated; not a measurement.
{"film": "Pt", "face": "Pt(111)", "precursor": "Pt(MeCp)(CH3)3", "co_reactants": ["NH3"], "abbreviations": {"MeCpH": "1-methylcyclopentadiene, C6H8", "MeCp": "methylcyclopentadienyl, C6H7"}, "about": "A calculated cycle of thermal atomic layer deposition (ALD), in growth on one face of the film itself, so it says nothing of nucleation on another material. Its values are calculated, and use a measurement only where they say so. The precursor and the process may never have been tried, and volatility wasn't calculated. * marks an adsorbed species, (g) a gas and (s) a solid. Formulas show which atoms are joined, and no multiple bonds.", "caveat": "In rev-vdW-DF2's tests of this slab with Cl, CO and an adatom, a finer k-mesh than the energies' moved an energy of adsorption by up to 0.02 eV (1.5%), a wider cell (where the site was the same) by 0.03 eV (1.7%), and more held layers by 0.04 eV (2.7%), where the percentages are of those energies' mean size.", "series": ["Thermal ALD on Pt(111) with NH3, in which the metal's precursor changes", "Thermal ALD on Pt(111) from Pt(MeCp)(CH3)3, in which the co-reactant changes", "Thermal ALD from Pt(MeCp)(CH3)3 and NH3, in which the film or its face changes"], "conditions": "Pt(MeCp)(CH3)3 at 10 Pa for 2 s, then NH3 at 100 Pa for 10 s, each followed by 5 s in vacuum.", "method": {"slab": "The slab was cut from the crystal at rev-vdW-DF2's lattice (a = 3.954 Å), and is 6.8 Å thick, with its lowest 50% of atoms held.", "dft": "Plane-wave PAW DFT in our DFT code. Each adsorbed fragment and each step was calculated alone on a slab about 11 to 14 Å wide. Learned potentials proposed poses and paths, and rev-vdW-DF2 gave the structures and the adsorbates' harmonic vibrations. r²SCAN+rVV10, optB88-vdW and RPBE are single points on those. optB88-vdW is close kin to rev-vdW-DF2, so their agreement shows little. RPBE has no dispersion, and can leave a molecule unbound on those structures, which acts as a false barrier to its landing, so its kinetics means little for bulky precursors.", "network": "The steps were listed by rule: the loss of each ligand, the scissions of small fragments, chosen transfers of H and of ligands, and the ways to volatile products. A step outside that list may be faster. A metal complex or silane that any of our cycles doses is taken only in the pose in which it lands, even where a step makes it on the face. Some have a form that is lower by 0.2 to about 2 eV, so such a step can be far too slow. A larger ligand breaks down only by the one or two routes that a rough search with the learned potential PET-MAD found easiest, and takes H in one order. That choice matters: for one Ru precursor, adding other cycles' carbon fragments cut the growth 7 to 600 times, and the precursor's own deposition thousands of times.", "rates": "Harmonic transition-state theory, on the adsorbates' own modes less a saddle's lowest, with those under 50 cm⁻¹ raised to that, and ideal gases with their full entropy. There's no tunnelling, and equivalent paths count once. Diffusion and a molecule's landing in its adsorbed state are assumed to have no barrier. An atom joins or leaves a solid, with no barrier, as a bare adatom. On a flat face a lone one usually lies well above the solid, so the last ligand may leave more easily at a real step or island. A metal atom can also do so with one of the face's O, as at a kink, and in a further run with one halogen. Either can give etching, which may or may not be real. Where DFT's layers of a compound film's own elements, or of Al or Zn, gather into islands, atoms also pass straight between those and the solids, which can speed etching as well as growth, though a step's values are a lone adatom's. Other atoms first have to leave theirs.", "simulation": "Our own mean-field rate equations, with 15 sites a nm² and nothing fitted to measurements, ran from the clean face for up to 100 cycles. Residues can go on building up for thousands, so even a growth that isn't marked as still changing may later fall, or stop. By-products never return, one with a metal, Si or B but no C or H leaves no faster than its vapour pressure in that functional allows (where it isn't also a reactant, and the calculated solids and 100 Pa of O2 can make it up; RPBE's is often many powers of ten above the others', and can give false etching), and the face keeps its structure. In a cycle, residues stay on top and block the face, and a solid that their chemical potentials favour is only noted. The precursor was also run by itself, on the steps that all its cycles on this face share, and once more with its metal's carbides, nitrides, oxides and phosphides free to grow and one atomic layer of the film within reach. Any carbon of its own can also become graphite, with no barrier, in a third such run, and in no other. In those three its own O, and its N except on a nitride, are crowded as its other fragments are. No other solid has a surface of its own, so the model can miss the growth of an oxide that ends a real window. The cycles ended sooner only where they repeated exactly, or were very slow to integrate. Any others are marked as still changing if their deposit varied by over 5% plus 0.005 atoms a nm² in the last 30, unless they swing. A swing's mean can depend on the time steps. Bare foreign adatoms that are under 1e-20 a site name no solid, unless the face also holds islands of them, or bare carbon chains.", "crowding": "A fragment's binding weakens as in DFT's layers of it, or of one with the same two or more atoms other than H, and steeply beyond the densest, which a small cell can make too sharp for a large ligand. Any other, and NH3, is raised by the layer's spreading pressure times its van der Waals footprint, and if it's volatile by at most its binding. Any attraction in DFT's layers is left out, unless single atoms gather into islands. A gas with a calculated vapour pressure counts as volatile above 1e-4 Pa, a sharp switch that can itself start or stop the growth. Only this cycle's own layers lend their curves, so another cycle on this face may crowd the same fragment differently. A molecule that may lie on top of the layer takes almost no room, so one that evaporates slowly can pile up past a layer. A metal complex's saddle is raised as its reactants are, and any other by the mean of its two sides. There are no hydrogen bonds between unlike species, so NH3 and H2O are hindered too much. In 5678 of our rev-vdW-DF2 calculations of a fragment or a saddle in a layer of another, made after this rule was chosen, the mean rise was 0.52 eV, and 0.80 eV by this rule, whose mean error was 0.50 eV (77% of the rises' mean size). 40% of those layers were of O, CO, Cl or F, and 75% on pure metals. A full layer can jam, since a step's products need their whole size in it, which can give a false lack of growth. Growth can be very sensitive to those sizes: making one residue 7% smaller cut one cycle's a hundredfold, and giving fragments that differ only in H their own sizes, in place of one, moved some onsets by over 200 K, in several functionals alike. The model also assumes that H crowds only H, that bare metal atoms crowd only each other, that a co-reactant's own O, N, halogen, Si, B, Al or Zn species crowd only each other (but for O beside a halide or oxide precursor), and that all the rest crowd each other. In DFT's layers those groups do crowd each other. The assumption stands in for a real layer's defects and for reactions on top of it, so the groups' amounts can add up to more than a real face holds. One further run has a single group. Where a layer was calculated in two cells, and its lone fragment binds more strongly in the wider one than in the narrower, that gain is left out, as is any smaller repulsion."}, "checks_against_measurements": ["This model missed our pass mark against published processes (70% of each outcome right, and temperatures within 50 K, better than guessing their median and 75% in order). So did an earlier version, whose cases guided its changes. It ran at its own doses, on flat faces, and is fitted to no case, but wasn't built blind to any. Growth counted, self-limited or not, at any temperature that the paper tried, unless one foreign solid stayed favoured. The figures are rev-vdW-DF2's. Its new cases are too few for a pass. Of 6 processes that grew the metal, it grew it in 3, but all of those are just old cases with one more dose. In 6 that grew an oxide or a nitride, it grew no metal, but nothing else either. For 7 precursors, its temperatures of decomposition were a mean 219 K from the published ones (42% of the absolute temperature; +162 K with its sign), or 120 K (23%; +40 K) if their carbon can become graphite, against 85 K for guessing their median. Many of the published ones are only upper bounds, and one is disputed. On the old cases, which are no test of the changes, it grew the metal in 19 of the 24 that did (RPBE in 4, and rev-vdW-DF2 in 2 if every adsorbate crowds every other), and wrongly in 3 of the 11 that didn't. It was off by 78 K (16%; +58 K) in 18 lowest reported temperatures of growth, against 47 K for guessing, and by 267 K (50%; +255 K) in 8 of decomposition, or 126 K (24%; +37 K) with graphite, against 86 K. Temperatures outside 50 to 650 °C count as those ends, and without graphite 9 of the 15 precursors didn't decompose below 650 °C. Most of the processes that grew the metal burn the ligands of Ru, Rh or Ir, and none confirms the model's growth from a chloride, or of a silicide or an aluminide.", "The model also missed our pass mark on published processes for Co, Cu, Ni, Pt, W and four nitrides, with no silicide or aluminide among them. They were listed beforehand, but the model was then changed after runs on closely related cycles, and a few weren't calculated. In rev-vdW-DF2 it grew the metal in 13 of 15 that did (7 if every adsorbate crowds every other, and 4 in RPBE), though two of those were only a Cu precursor's own decomposition. The count stayed at 13 until more of nitrogen's steps were added, which made it 14, but that came after these results had been seen, so the gain is no test. It grew the metal in just 2 of 12 more that had been set aside as poorer tests. It grew a conducting nitride in 2 of 10 that did, and only from 450 °C. Of 28 that gave an oxide, another nitride or nothing, it wrongly grew the conductor in 11 (4 with that crowding), and nothing in 14. With O₂ or O₃ as the only co-reactant, all 12 processes of Co, Cu, Ni and W really gave oxides, but it gave the metal in 7. It was off by a mean 122 K (23% of the absolute temperature; +89 K with its sign) in 11 lowest reported temperatures of growth, most of all on the nitrides, against 79 K for guessing their median. In 11 temperatures of decomposition, many only bounds and none on Cu or Ni, it was off by 264 K (51%; +264 K), or 135 K (26%; +84 K) with graphite, against 66 K. Those figures count as 650 °C the 2 that didn't grow below that, and the 7 that didn't decompose (1 with graphite).", "Against the tabulated enthalpies of 26 whole reactions of 12 precursors (halides, carbonyls and RuO₄), for each molecule of precursor, the mean absolute error was 1.57 eV (47% of the mean size) in rev-vdW-DF2, 1.59 (47%) in r²SCAN+rVV10, 1.94 (57%) in optB88-vdW and 1.76 (52%) in RPBE. Every one was too far uphill in every method, so the methods' spread doesn't show this error. VASP repeated three of them in all but RPBE, and was a further 0.05 to 0.36 eV uphill (2% to 13% of the error). In rev-vdW-DF2, 93 differences between them of over 0.3 eV (5.1 on average) were 15% off, and 95% had the right sign. So rev-vdW-DF2 missed our pass mark (0.5 eV and 15%). For 3 that burn two precursors' ligands, the mean absolute error was 5.53 eV (8.9% of the mean size) in rev-vdW-DF2, 4.46 (7.1%) in r²SCAN+rVV10, 5.67 (9.1%) in optB88-vdW and 4.88 (7.8%) in RPBE. So rev-vdW-DF2 missed our pass mark (the same).", "Against 15 barriers of small molecules on Ru, Rh, Ir and NiAl, derived from measurements (three are those of functionals that match molecular beams, one of them RPBE), the mean absolute error was 0.41 eV (46% of the mean size) in rev-vdW-DF2, 0.50 (55%) in r²SCAN+rVV10, 0.35 (39%) in optB88-vdW and 0.16 (18%) in RPBE. On average rev-vdW-DF2 put the 7 from the gas 0.56 eV (77%) too low, the 5 splittings on the surface 0.29 eV (31%) too low and the 3 recombinations 0.28 eV (22%) too high. In rev-vdW-DF2, 29 differences between them of over 0.2 eV (0.87 on average) were 58% off, and 86% had the right sign. So rev-vdW-DF2 missed our pass mark (0.2 eV and 25%, with differences under 50% off and 85% right in sign). RPBE met it. Trends between faces are barely tested. No measured case had a halogen, a precursor or a large ligand, or was on Mo or a silicide.", "Against 9 binding energies of H, O and small molecules on Ru, Rh and Ir, derived from measurements, the mean absolute error was 0.33 eV (29% of the mean size) in rev-vdW-DF2, 0.49 (43%) in r²SCAN+rVV10, 0.33 (29%) in optB88-vdW and 0.29 (25%) in RPBE. In rev-vdW-DF2, all of them were too strong. RPBE's error is mostly that of NH₃ and two alkanes, which it binds too weakly or not at all. In rev-vdW-DF2, 7 differences between them of over 0.2 eV (0.61 on average) were 25% off, and 100% had the right sign. So rev-vdW-DF2 missed our pass mark (0.2 eV and 25%, with differences under 50% off and 85% right in sign). Trends between faces are barely tested. No measured case had a halogen, a precursor or a large ligand, or was on Mo or a compound."], "this_network": {"fragments": 69, "steps": {"with a saddle": 92, "with no saddle on their lowest proposed path": 4, "with an estimated top": 4}, "layers": 12}, "how_steps_are_given": "Each functional's list is the reaction energy and the barrier (electronic, in eV), and log10 of the rate constant per second at 200, 300 and 400 °C. All are for the bare face, and count from reactants that lie apart, so crowding changes them. A rate is the constant times each reactant's coverage, and a landing's is for one site at its dose's pressure. The bonds and the prefactor are rev-vdW-DF2's, and the prefactor goes with the electronic barrier at 300 °C. The lists of fastest steps rank only scissions, chosen transfers and desorption, and not additions or most other reverse steps, which may be faster.", "cycle": {"simulation": "rev-vdW-DF2's at 400 °C", "outcome": "self-limited growth, with solid C favoured", "its last cycle's balance for each Pt atom, to two figures, without traces but with side reactions, which an endless supply of gas can make huge": "Pt(MeCp)(CH3)3(g) + 10 NH3(g) → Pt(s) + 8.7 HCN(g) + 19 H2(g) + 0.87 N2(g) + 0.1 CH4(g)", "route": "One closed route along that cycle's net flows, for one unit of Pt. Others run beside it, so its net reaction needn't be the balance.", "net": {"reaction": "Pt(MeCp)(CH3)3(g) + 9 NH3(g) → Pt(s) + 9 HCN(g) + 17 H2(g)", "electronic energy, and free energy at 200, 300 and 400 °C with each gas at 1 bar, in eV": {"rev-vdW-DF2": [19.11, 5.48, 3.43, 1.34], "r²SCAN+rVV10": [21.48, 7.85, 5.8, 3.7], "optB88-vdW": [18.13, 4.5, 2.45, 0.35], "RPBE": [18.07, 4.44, 2.39, 0.29]}, "agreement": "The functionals agree on the sign at 300 °C, where they differ by up to 3.41 eV, or 97% of its mean size.", "by_other_methods": {"about": "Enthalpy at 298 K, partly from measurement. The gases and the solid's free atoms are in each method, in Gaussians, with rev-vdW-DF2's vibrations. The atoms condense by their elements' measured enthalpies of sublimation (CRC Handbook, 2000), and a compound forms from its elements in rev-vdW-DF2. It has no spin–orbit coupling, whose lowering of a heavy atom would put deposition further downhill. No rate or simulation uses it. Against the tabulated enthalpies of 12 reductions of gaseous halides and oxides by H₂, the mean absolute error was 0.46 eV (20% of the mean size) in ωB97M-V, 0.55 (23%) in ωB97M(2) and 0.35 (15%) in CCSD(T). So ωB97M-V missed our pass mark (0.5 eV and 15%). On the 26 reactions by which the slabs' methods were checked, the mean absolute error was 0.72 eV (21% of the mean size) in ωB97M-V, 0.85 (25%) in ωB97M(2) and 0.32 (9.4%) in CCSD(T). On the 3 that burn ligands, the mean absolute error was 1.68 eV (2.7% of the mean size) in ωB97M-V, 1.68 (2.7%) in ωB97M(2) and 0.32 (2.1%) in CCSD(T) (on the 1 that gave a value). No scored case had Rh or Ir.", "enthalpy_at_25_°C_eV": {"CCSD(T)": 14.59, "ωB97M-V": 15.55, "ωB97M(2)": 15.29}}}, "doses": [{"dose": "Pt(MeCp)(CH3)3", "sum": "Pt(MeCp)(CH3)3(g) → Pt(s) + CCHCHCHC* + CCHCHC* + 11/2 H2(g)", "steps": [{"step": "Pt(MeCp)(CH3)3(g) → Pt(MeCp)(CH3)3*", "rev-vdW-DF2": [-1.46, 0.0, 3.7, 3.6, 3.6], "r²SCAN+rVV10": [-1.87, 0.0, 3.7, 3.6, 3.6], "optB88-vdW": [-1.49, 0.0, 3.7, 3.6, 3.6], "RPBE": [0.25, 0.25, -5.0, -4.4, -4.0]}, {"step": "Pt(MeCp)(CH3)3* → Pt(CH3)3* + (MeCp)*", "rev-vdW-DF2": [-2.26, 0.48, 8.1, 8.9, 9.5], "r²SCAN+rVV10": [-2.55, 0.44, 8.6, 9.3, 9.8], "optB88-vdW": [-2.19, 0.44, 8.6, 9.3, 9.8], "RPBE": [-1.66, 6.4, 7.5, 8.3], "bonds_at_the_saddle": "Pt–C 3.25 Å", "log10_prefactor": 13.1}, {"step": "(MeCp)* → cyclo[C(CH2)CHCHCHCH]* + H*", "rev-vdW-DF2": [-0.33, 0.77, 6.5, 7.7, 8.6], "r²SCAN+rVV10": [-0.47, 0.73, 6.9, 8.0, 8.8], "optB88-vdW": [-0.24, 0.86, 5.5, 6.9, 7.9], "RPBE": [-0.11, 0.94, 4.6, 6.1, 7.2], "bonds_at_the_saddle": "C–H 1.46 Å", "log10_prefactor": 14.4}, {"step": "cyclo[C(CH2)CHCHCHCH]* → cyclo[C(CH2)CCHCHCH]* + H*", "rev-vdW-DF2": [0.83, 1.46, -1.2, 1.3, 3.0], "r²SCAN+rVV10": [0.72, 1.42, -0.8, 1.6, 3.3], "optB88-vdW": [0.95, 1.58, -2.5, 0.2, 2.1], "RPBE": [0.94, 1.59, -2.6, 0.1, 2.0], "bonds_at_the_saddle": "C–H 1.69 Å", "log10_prefactor": 14.1}, {"step": "cyclo[C(CH2)CCHCHCH]* → cyclo[C(CH)CCHCHCH]* + H*", "rev-vdW-DF2": [0.31, 0.97, 4.6, 6.2, 7.4], "r²SCAN+rVV10": [0.28, 1.0, 4.3, 5.9, 7.1], "optB88-vdW": [0.33, 0.98, 4.4, 6.1, 7.2], "RPBE": [0.2, 0.88, 5.6, 7.0, 8.0], "bonds_at_the_saddle": "C–H 1.54 Å", "log10_prefactor": 14.7}, {"step": "cyclo[C(CH)CCHCHCH]* → CHCCHCHCHC*", "rev-vdW-DF2": [-0.51, 0.99, 3.4, 5.2, 6.5], "r²SCAN+rVV10": [-0.51, 1.03, 3.0, 4.9, 6.2], "optB88-vdW": [-0.55, 1.01, 3.2, 5.0, 6.3], "RPBE": [-0.69, 0.97, 3.6, 5.4, 6.6], "bonds_at_the_saddle": "C–C 2.02 Å", "log10_prefactor": 13.9}, {"step": "CHCCHCHCHC* → CCHCHCHC* + CH*", "rev-vdW-DF2": [-0.51, 1.11, 1.9, 3.9, 5.3], "r²SCAN+rVV10": [-0.69, 1.06, 2.4, 4.3, 5.6], "optB88-vdW": [-0.43, 1.19, 1.0, 3.2, 4.7], "RPBE": [-0.38, 1.2, 0.9, 3.1, 4.6], "bonds_at_the_saddle": "C–C 1.91 Å", "log10_prefactor": 13.6}, {"step": "Pt(CH3)3* → Pt(CH3)2* + CH3*", "rev-vdW-DF2": [-0.18, 0.66, 6.1, 7.2, 8.0], "r²SCAN+rVV10": [-0.26, 0.62, 6.6, 7.6, 8.3], "optB88-vdW": [-0.16, 0.71, 5.6, 6.8, 7.7], "RPBE": [-0.17, 0.88, 3.8, 5.3, 6.4], "bonds_at_the_saddle": "Pt–C 2.17 Å", "log10_prefactor": 13.0}, {"step": "Pt(CH3)2* → Pt(CH3)* + CH3*", "note": "Its lowest proposed path had no saddle. Any further barrier is the height of a pose on that path over the lowest one.", "rev-vdW-DF2": [-0.04, 0.41, 8.5, 9.1, 9.6], "r²SCAN+rVV10": [-0.14, 0.34, 9.2, 9.8, 10.2], "optB88-vdW": [-0.01, 0.45, 8.0, 8.8, 9.3], "RPBE": [0.06, 0.61, 6.4, 7.4, 8.2], "log10_prefactor": 12.8}, {"step": "Pt(CH3)* → Pt* + CH3*", "note": "Its lowest proposed path had no saddle. Any further barrier is the height of a pose on that path over the lowest one.", "rev-vdW-DF2": [0.22, 5.6, 6.7, 7.5], "r²SCAN+rVV10": [0.2, 5.6, 6.8, 7.6], "optB88-vdW": [0.18, 5.6, 6.8, 7.5], "RPBE": [0.38, 0.86, 3.3, 4.8, 5.9], "log10_prefactor": 12.4}, {"step": "CH3* → CH2* + H*", "times": "3", "rev-vdW-DF2": [0.09, 0.7, 5.6, 6.7, 7.5], "r²SCAN+rVV10": [-0.02, 0.63, 6.4, 7.3, 8.0], "optB88-vdW": [0.22, 0.83, 4.2, 5.6, 6.5], "RPBE": [0.28, 0.88, 3.7, 5.2, 6.2], "bonds_at_the_saddle": "C–H 1.54 Å", "log10_prefactor": 12.9}, {"step": "CH2* → CH* + H*", "times": "3", "rev-vdW-DF2": [-0.62, 0.18, 12.1, 12.3, 12.4], "r²SCAN+rVV10": [-0.77, 0.08, 13.0, 13.1, 13.1], "optB88-vdW": [-0.5, 0.28, 11.0, 11.3, 11.6], "RPBE": [-0.52, 0.27, 11.2, 11.5, 11.7], "bonds_at_the_saddle": "C–H 1.35 Å", "log10_prefactor": 13.9}, {"step": "CH* → C* + H*", "times": "3", "rev-vdW-DF2": [0.46, 1.2, 1.6, 3.6, 5.1], "r²SCAN+rVV10": [0.29, 1.1, 2.6, 4.5, 5.8], "optB88-vdW": [0.55, 1.3, 0.5, 2.8, 4.4], "RPBE": [0.61, 1.36, -0.1, 2.2, 3.9], "bonds_at_the_saddle": "C–H 1.54 Å", "log10_prefactor": 14.2}, {"step": "CH* + C* → CHC*", "rev-vdW-DF2": [0.85, 1.52, -3.2, -0.4, 1.6], "r²SCAN+rVV10": [1.0, 1.57, -3.8, -0.9, 1.2], "optB88-vdW": [0.84, 1.59, -4.0, -1.1, 1.0], "RPBE": [0.84, 1.65, -4.6, -1.5, 0.6], "bonds_at_the_saddle": "C–C 1.52 Å", "log10_prefactor": 13.0}, {"step": "CHC* + H* → C2H2*", "rev-vdW-DF2": [-0.66, 5.6, 6.9, 7.7], "r²SCAN+rVV10": [-0.5, 0.74, 4.6, 6.0, 7.0], "optB88-vdW": [-0.78, 0.61, 5.9, 7.1, 8.0], "RPBE": [-0.79, 0.6, 6.1, 7.2, 8.0], "bonds_at_the_saddle": "C–H 1.58 Å", "log10_prefactor": 12.5}, {"step": "C2H2* + C* → CHCHC*", "rev-vdW-DF2": [0.11, 1.41, -1.6, 1.0, 2.8], "r²SCAN+rVV10": [0.22, 1.59, -3.5, -0.6, 1.5], "optB88-vdW": [0.08, 1.36, -1.1, 1.4, 3.2], "RPBE": [0.05, 1.35, -0.9, 1.5, 3.3], "bonds_at_the_saddle": "C–C 2.11 Å", "log10_prefactor": 13.4}, {"step": "CHCHC* + C* → CCHCHC*", "rev-vdW-DF2": [-0.48, 1.35, -1.1, 1.4, 3.2], "r²SCAN+rVV10": [-0.31, 1.56, -3.3, -0.5, 1.5], "optB88-vdW": [-0.5, 1.33, -0.9, 1.5, 3.3], "RPBE": [-0.54, 1.31, -0.7, 1.7, 3.4], "bonds_at_the_saddle": "C–C 2.19 Å", "log10_prefactor": 13.3}, {"step": "2 H* → H2*, with no saddle by assumption", "times": "11/2", "note": "Many starts of H2* fell apart as they relaxed on the learned potential PET-MAD, so the simulation lets it split and rejoin with no saddle, beside any path that has one. DFT didn't test that.", "reaction_energy_eV": {"rev-vdW-DF2": 0.86, "r²SCAN+rVV10": 1.13, "optB88-vdW": 0.69, "RPBE": 0.65}}, {"step": "H2* → H2(g)", "times": "11/2", "rev-vdW-DF2": [0.06, 0.06, 11.6, 11.6, 11.5], "r²SCAN+rVV10": [0.08, 0.08, 11.4, 11.4, 11.3], "optB88-vdW": [0.07, 0.07, 11.5, 11.5, 11.4], "RPBE": [-0.04, 0.0, 12.7, 12.4, 12.3], "log10_prefactor": 12.1}, {"step": "Pt* → Pt(s)", "reaction_energy_eV": {"rev-vdW-DF2": -1.16, "r²SCAN+rVV10": -1.13, "optB88-vdW": -1.11, "RPBE": -1.03}}]}, {"dose": "NH3", "sum": "CCHCHCHC* + CCHCHC* + 9 NH3(g) → 9 HCN(g) + 23/2 H2(g)", "steps": [{"step": "CCHCHCHC* → CHCHCHC* + C*", "rev-vdW-DF2": [0.67, 1.64, -4.7, -1.7, 0.4], "r²SCAN+rVV10": [0.42, 1.47, -2.9, -0.3, 1.6], "optB88-vdW": [0.72, 1.75, -5.9, -2.7, -0.4], "RPBE": [0.83, 1.87, -7.1, -3.7, -1.3], "bonds_at_the_saddle": "C–C 2.22 Å", "log10_prefactor": 12.7}, {"step": "CHCHCHC* → CCHCHC* + H*", "rev-vdW-DF2": [-0.17, 0.46, 9.1, 9.7, 10.2], "r²SCAN+rVV10": [-0.39, 0.29, 10.9, 11.2, 11.5], "optB88-vdW": [0.06, 0.71, 6.5, 7.6, 8.4], "RPBE": [0.11, 0.77, 5.8, 7.1, 7.9], "bonds_at_the_saddle": "C–H 1.51 Å", "log10_prefactor": 13.8}, {"step": "CCHCHC* → CHCHC* + C*", "times": "2", "rev-vdW-DF2": [0.48, 1.83, -5.7, -2.4, 0.0], "r²SCAN+rVV10": [0.31, 1.87, -6.2, -2.8, -0.3], "optB88-vdW": [0.5, 1.83, -5.7, -2.4, 0.0], "RPBE": [0.54, 1.85, -6.0, -2.6, -0.2], "bonds_at_the_saddle": "C–C 2.19 Å", "log10_prefactor": 13.7}, {"step": "CHCHC* → C2H2* + C*", "times": "2", "rev-vdW-DF2": [-0.11, 1.31, -0.1, 2.3, 3.9], "r²SCAN+rVV10": [-0.22, 1.37, -0.7, 1.8, 3.5], "optB88-vdW": [-0.08, 1.28, 0.2, 2.5, 4.1], "RPBE": [-0.05, 1.3, 0.0, 2.3, 4.0], "bonds_at_the_saddle": "C–C 2.11 Å", "log10_prefactor": 13.8}, {"step": "C2H2* → 2 CH*", "times": "2", "note": "Its lowest proposed path had no saddle. Any further barrier is the height of a pose on that path over the lowest one.", "rev-vdW-DF2": [-0.65, 0.93, 3.4, 5.0, 6.2], "r²SCAN+rVV10": [-0.79, 0.89, 3.8, 5.3, 6.5], "optB88-vdW": [-0.61, 0.97, 3.0, 4.7, 5.9], "RPBE": [-0.66, 0.95, 3.2, 4.8, 6.0], "log10_prefactor": 13.2}, {"step": "NH3(g) → NH3*", "times": "9", "rev-vdW-DF2": [-1.19, 0.0, 5.3, 5.2, 5.2], "r²SCAN+rVV10": [-1.36, 0.0, 5.3, 5.2, 5.2], "optB88-vdW": [-1.17, 0.0, 5.3, 5.2, 5.2], "RPBE": [-0.62, 0.0, 5.3, 5.2, 5.2]}, {"step": "NH3* → NH2* + H*", "times": "9", "rev-vdW-DF2": [0.56, 1.38, -0.3, 2.0, 3.5], "r²SCAN+rVV10": [0.44, 1.41, -0.7, 1.6, 3.3], "optB88-vdW": [0.65, 1.38, -0.3, 1.9, 3.5], "RPBE": [0.75, 1.41, -0.6, 1.7, 3.3], "bonds_at_the_saddle": "N–H 1.88 Å", "log10_prefactor": 14.1}, {"step": "NH2* → NH* + H*", "times": "9", "rev-vdW-DF2": [-0.1, 1.15, 2.6, 4.5, 5.8], "r²SCAN+rVV10": [-0.23, 1.11, 3.1, 4.9, 6.1], "optB88-vdW": [-0.01, 1.23, 1.9, 3.9, 5.3], "RPBE": [0.03, 1.28, 1.2, 3.4, 4.9], "bonds_at_the_saddle": "N–H 1.42 Å", "log10_prefactor": 14.7}, {"step": "CH* → C* + H*", "times": "4", "values": "as above"}, {"step": "NH* → H* + N*", "times": "9", "rev-vdW-DF2": [0.35, 1.31, 1.0, 3.2, 4.7], "r²SCAN+rVV10": [0.29, 1.35, 0.5, 2.8, 4.4], "optB88-vdW": [0.41, 1.35, 0.5, 2.8, 4.4], "RPBE": [0.37, 1.31, 1.0, 3.2, 4.7], "bonds_at_the_saddle": "N–H 1.48 Å", "log10_prefactor": 14.7}, {"step": "C* + N* → CN*", "times": "9", "rev-vdW-DF2": [0.15, 1.71, -4.8, -1.7, 0.5], "r²SCAN+rVV10": [0.35, 1.79, -5.7, -2.4, -0.1], "optB88-vdW": [0.03, 1.73, -5.1, -1.9, 0.4], "RPBE": [-0.08, 1.77, -5.5, -2.2, 0.1], "bonds_at_the_saddle": "C–N 1.68 Å", "log10_prefactor": 13.3}, {"step": "CN* + H* → HCN*", "times": "9", "rev-vdW-DF2": [-0.1, 0.88, 3.5, 5.2, 6.4], "r²SCAN+rVV10": [0.1, 0.98, 2.4, 4.3, 5.6], "optB88-vdW": [-0.22, 0.86, 3.7, 5.4, 6.5], "RPBE": [-0.24, 0.85, 3.8, 5.4, 6.5], "bonds_at_the_saddle": "C–H 1.35 Å", "log10_prefactor": 12.9}, {"step": "HCN* → HCN(g)", "times": "9", "rev-vdW-DF2": [1.12, 1.12, 5.1, 7.1, 8.5], "r²SCAN+rVV10": [1.36, 1.36, 2.6, 5.0, 6.7], "optB88-vdW": [1.07, 1.07, 5.7, 7.6, 8.9], "RPBE": [0.47, 0.47, 12.1, 12.8, 13.1], "log10_prefactor": 17.0}, {"step": "2 H* → H2*, with no saddle by assumption", "times": "23/2", "values": "as above"}, {"step": "H2* → H2(g)", "times": "23/2", "values": "as above"}]}]}, "competing_reactions": {"fastest_steps_of_each_reactant_and_ligand": {"Pt(MeCp)(CH3)3*": [{"step": "Pt(MeCp)(CH3)3* → Pt(CH3)3* + (MeCp)*", "values": "as above"}, {"step": "Pt(MeCp)(CH3)3* + H* → Pt(CH3)3* + MeCpH*", "note": "Its top isn't a converged saddle, but is held where a learned potential's was.", "rev-vdW-DF2": [-2.1, 5.7, 7.1, 8.0], "r²SCAN+rVV10": [-2.27, 0.72, 6.2, 7.4, 8.3], "optB88-vdW": [-2.15, 0.8, 5.3, 6.7, 7.7], "RPBE": [-1.64, 1.05, 2.6, 4.5, 5.8], "log10_prefactor": 13.8}, {"step": "Pt(MeCp)(CH3)3* → Pt(cyclo[C(CH2)CHCHCHCH])(CH3)3* + H*", "rev-vdW-DF2": [-1.36, 0.82, 5.7, 7.0, 8.0], "r²SCAN+rVV10": [-1.67, 0.84, 5.5, 6.9, 7.9], "optB88-vdW": [-1.22, 0.84, 5.5, 6.9, 7.8], "RPBE": [-0.23, 0.97, 4.1, 5.7, 6.9], "bonds_at_the_saddle": "C–H 1.68 Å", "log10_prefactor": 14.3}, {"step": "Pt(MeCp)(CH3)3* → Pt(MeCp)(CH3)3(g)", "rev-vdW-DF2": [1.46, 1.46, 3.3, 6.0, 7.8], "r²SCAN+rVV10": [1.87, 1.87, -0.9, 2.5, 4.8], "optB88-vdW": [1.49, 1.49, 3.1, 5.8, 7.6], "RPBE": [-0.25, 0.0, 13.0, 13.1, 13.1], "log10_prefactor": 18.9}], "NH3*": [{"step": "NH3* → NH3(g)", "rev-vdW-DF2": [1.19, 1.19, 3.8, 5.8, 7.1], "r²SCAN+rVV10": [1.36, 1.36, 2.0, 4.2, 5.8], "optB88-vdW": [1.17, 1.17, 4.1, 6.0, 7.3], "RPBE": [0.62, 0.62, 9.9, 10.8, 11.4], "log10_prefactor": 16.2}, {"step": "NH3* + NH* → 2 NH2*", "rev-vdW-DF2": [0.66, 1.1, 1.7, 3.4, 4.7], "r²SCAN+rVV10": [0.67, 1.21, 0.5, 2.5, 3.9], "optB88-vdW": [0.66, 1.09, 1.8, 3.5, 4.8], "RPBE": [0.72, 1.06, 2.1, 3.8, 5.0], "bonds_at_the_saddle": "N–H 1.24 Å, H–N 1.34 Å", "log10_prefactor": 13.1}, {"step": "NH3* + N* → NH2* + NH*", "rev-vdW-DF2": [0.21, 1.18, 0.8, 2.7, 4.0], "r²SCAN+rVV10": [0.16, 1.27, -0.2, 1.9, 3.4], "optB88-vdW": [0.23, 1.16, 0.9, 2.8, 4.1], "RPBE": [0.38, 1.21, 0.4, 2.4, 3.8], "bonds_at_the_saddle": "N–H 1.17 Å, N–H 1.57 Å", "log10_prefactor": 13.0}, {"step": "NH3* → NH2* + H*", "values": "as above"}], "CH3*": [{"step": "CH3* → CH2* + H*", "values": "as above"}, {"step": "CH3* → CH3(g)", "rev-vdW-DF2": [2.28, 2.28, -7.2, -3.2, -0.5], "r²SCAN+rVV10": [2.24, 2.24, -6.8, -2.9, -0.2], "optB88-vdW": [2.25, 2.25, -6.9, -3.0, -0.3], "RPBE": [1.75, 1.75, -1.6, 1.4, 3.5], "log10_prefactor": 16.8}], "(MeCp)*": [{"step": "(MeCp)* → cyclo[C(CH2)CHCHCHCH]* + H*", "values": "as above"}]}, "the_precursor_alone": {"about": "One dose and purge of the precursor on the clean face at 400 °C, in rev-vdW-DF2's simulation.", "gases_given_off_less_taken_up_per_nm2": {"H2(g)": 12, "Pt(MeCp)(CH3)3(g)": -2.4, "CH4(g)": 0.35, "cyclo[C(CH2)CHCHCHCH](g)": 0.07}, "left_on_each_nm2": {"CCHCHCHC*": 3.4, "CCHCHC*": 1.1}, "one_of_its_routes": "Pt(MeCp)(CH3)3(g) → Pt(s) + CCHCHCHC* + CCHCHC* + 11/2 H2(g)", "steps": [{"step": "Pt(MeCp)(CH3)3(g) → Pt(MeCp)(CH3)3*", "values": "as above"}, {"step": "Pt(MeCp)(CH3)3* → Pt(CH3)3* + (MeCp)*", "values": "as above"}, {"step": "(MeCp)* → cyclo[C(CH2)CHCHCHCH]* + H*", "values": "as above"}, {"step": "cyclo[C(CH2)CHCHCHCH]* → cyclo[C(CH2)CCHCHCH]* + H*", "values": "as above"}, {"step": "cyclo[C(CH2)CCHCHCH]* → cyclo[C(CH)CCHCHCH]* + H*", "values": "as above"}, {"step": "cyclo[C(CH)CCHCHCH]* → CHCCHCHCHC*", "values": "as above"}, {"step": "CHCCHCHCHC* → CCHCHCHC* + CH*", "values": "as above"}, {"step": "Pt(CH3)3* → Pt(CH3)2* + CH3*", "values": "as above"}, {"step": "Pt(CH3)2* → Pt(CH3)* + CH3*", "values": "as above"}, {"step": "Pt(CH3)* → Pt* + CH3*", "values": "as above"}, {"step": "CH3* → CH2* + H*", "times": "3", "values": "as above"}, {"step": "CH2* → CH* + H*", "times": "3", "values": "as above"}, {"step": "CH* → C* + H*", "times": "3", "values": "as above"}, {"step": "CH* + C* → CHC*", "values": "as above"}, {"step": "CHC* + H* → C2H2*", "values": "as above"}, {"step": "C2H2* + C* → CHCHC*", "values": "as above"}, {"step": "CHCHC* + C* → CCHCHC*", "values": "as above"}, {"step": "2 H* → H2*, with no saddle by assumption", "times": "11/2", "values": "as above"}, {"step": "H2* → H2(g)", "times": "11/2", "values": "as above"}, {"step": "Pt* → Pt(s)", "values": "as above"}]}, "by_thermodynamics": {"about": "Each reactant's most favourable overall reaction by itself or with the film, whatever its rate, among the calculated solids and this network's gases, by rev-vdW-DF2's free energy at 300 °C.", "Pt(MeCp)(CH3)3": {"reaction": "Pt(MeCp)(CH3)3(g) → Pt(s) + 5 C(s) + 4 CH4(g)", "electronic energy, and free energy at 200, 300 and 400 °C with each gas at 1 bar, in eV": {"rev-vdW-DF2": [-4.86, -6.52, -6.84, -7.13], "r²SCAN+rVV10": [-4.99, -6.66, -6.97, -7.27], "optB88-vdW": [-4.93, -6.59, -6.9, -7.2], "RPBE": [-4.33, -6.0, -6.31, -6.61]}, "agreement": "The functionals agree on the sign at 300 °C, where they differ by up to 0.66 eV, or 10% of its mean size."}, "NH3": {"reaction": "NH3(g) → 3/2 H2(g) + 1/2 N2(g)", "electronic energy, and free energy at 200, 300 and 400 °C with each gas at 1 bar, in eV": {"rev-vdW-DF2": [0.84, -0.01, -0.12, -0.24], "r²SCAN+rVV10": [0.99, 0.14, 0.03, -0.09], "optB88-vdW": [0.77, -0.08, -0.19, -0.31], "RPBE": [0.8, -0.05, -0.16, -0.28]}, "agreement": "The functionals disagree on the sign at 300 °C, where they differ by up to 0.22 eV, or 176% of its mean size."}}, "decomposition_in_the_gas": {"method": "Single points in Gaussian bases in our DFT code, on PBE0-D3(BJ) structures, for the single steps that a search with the learned potential OrbMol-v2 found likeliest. Saddles have transition-state theory's rates, and bonds that break without one a ceiling, from rejoining at every collision. The rates are for 10 Pa of the vapour in 100 Pa of N2, and are forward ones alone, so less is lost where the products rejoin. Surfaces, chains and routes of several steps aren't counted, and can be far faster. Against 5 measured rates of silanes' and aluminium alkyls' eliminations at high pressure, the rates were off by a mean factor of 18.1 in ωB97M-V, 19.8 in PBE0-D3(BJ) and 86.0 in r²SCAN-D4. As free-energy barriers, in ωB97M-V, 8 differences between them of over 0.2 eV (0.68 on average) were 29% off, and 100% had the right sign. So ωB97M-V missed our pass mark (tenfold, with differences under 50% off and 85% right in sign). No transition metal's rate was checked, nor the slowing at low pressure. These rates aren't in the simulation.", "Pt(MeCp)(CH3)3": {"fastest_at_400_°C": "Pt(MeCp)(CH3)3 → Pt(MeCp)(CH3)2 + CH3", "doubts": ["The total lacks Pt(MeCp)(CH3)3 → Pt(MeCp)(CH2)(CH3) + CH4, which has no rate but may be faster."], "log10 of a ceiling on the calculated channels' forward rate per second at 200, 300 and 400 °C": {"ωB97M-V": [-5.0, -0.8, 2.1], "PBE0-D3(BJ)": [-4.4, -0.4, 2.5], "r²SCAN-D4": [-3.2, 0.7, 3.4], "ωB97M(2)": [-6.5, -2.1, 1.0], "CCSD(T)": [-6.0, -1.7, 1.4]}}, "NH3": {"fastest_at_400_°C": "NH3 → NH2 + H", "log10 of a ceiling on the calculated channels' forward rate per second at 200, 300 and 400 °C": {"ωB97M-V": [-38.2, -29.6, -23.6], "PBE0-D3(BJ)": [-36.8, -28.6, -22.7], "r²SCAN-D4": [-36.3, -28.1, -22.3], "ωB97M(2)": [-38.4, -29.8, -23.8], "CCSD(T)": [-37.9, -29.4, -23.5]}}}}, "simulated_growth": {"about": "Simulated every 25 °C. Growth is the metal's atoms a nm² in the last cycle, and counts from 0.15. It's unlimited, as in chemical vapour deposition, if it's over 30 or if a dose of the precursor by itself still deposits over a quarter as much after 200 to 1,900 s of it, on the shared steps, which lack any traps or routes that this cycle's add. That deposit may then still be changing, by tenfold or more. What one reactant deposits otherwise is named at about that share, and etching is a net loss of the metal. Such rates assume an endless supply of gas. Self-limited growth needn't be saturated, since the cycle may clear the residues that stop a reactant by itself. A window is where growth is self-limited, the metal's share of the deposit is within 9 at.% of the film's, the precursor doesn't go on depositing with its residues, and no foreign solid is named. One is named only if it's favoured at the end of every dose (in unlimited growth, of the precursor's), among the elements and the incomplete set of compounds, nearly all binary, that were calculated. The face also has to hold over one atom a nm² of each of its foreign elements, even if only in whole ligands, so a solid may be favoured within a window too. Of several, the one that gains most for each of its atoms is named, though another may be more stable. Where the cycles swing, and no solid passes that test in all of them, one that passes it in over half of them is named. All four functionals put every checked deposition from a halide, a carbonyl or RuO4 too far uphill, by about half of its enthalpy's mean size, so a lack of growth, or etching, may be false even where they agree.", "doubt": "The precursor's carbon has no sink in the model's main runs, so any that stays shuts the face, and limits the growth by assumption. A lack of deposition by the precursor alone, or a window's upper end, is therefore no sign that it's stable. In the other limit, if its carbon can also become graphite with no barrier, which may be too easy, the precursor alone first goes on depositing at 425 °C in rev-vdW-DF2. Only bare C atoms and chains become graphite, so any other fragments can jam the face, and delay that by over 100 K. At 450 °C in r²SCAN+rVV10 the cycles don't settle, but swing, and their mean is given. Such swings need the model's uniform layer, and may not be real.", "rev-vdW-DF2": {"outcomes": {"50 to 350 °C": "no growth of Pt, with solid C favoured", "375 to 400 °C": "self-limited growth, with solid C favoured", "425 to 650 °C": "self-limited growth"}, "°C": [100, 150, 200, 250, 300, 350, 400], "Pt in a cycle": [0, 0, 0, 0, 0, 0.023, 2.5], "Pt from the precursor alone, with no sink for its carbon": [0, 0.0052, 0, 0, 0, 0, 0], "Pt from the precursor alone, if its residues can form solids, and its carbon graphite, with no barrier": [0.006, 0.0087, 0, 0, 0, 0, 0.029], "C left in broken ligands by its first dose": [10, 10, 12, 17, 20, 20, 21], "at_350_°C_where_the_cycles_give_no_growth": {"left_on_each_nm2": {"N*": 4.6, "CCHCHCHC*": 2.2, "CCHCHC*": 2.2}, "most_limiting_step": "CCHCHC* → CHCHC* + C*, in the dose and purge of NH3. Its barrier on the bare face is 1.83 eV. Made ten times faster both ways, it raises the growth a few cycles later from 0.023 to 0.61, the most of 35 tried that pile up no residue. Over the last 20 of 200 more cycles the mean growth is 0.6 with that haste, and 0.025 without."}}, "r²SCAN+rVV10": {"outcomes": {"50 to 425 °C": "no growth of Pt, with solid C favoured", "450 to 650 °C": "self-limited growth"}, "°C": [100, 150, 200, 250, 300, 350, 400], "Pt in a cycle": [0, 0, 0, 0, 0, 0, 0.007], "Pt from the precursor alone, with no sink for its carbon": [0, 0, 0, 0, 0, 0, 0], "Pt from the precursor alone, if its residues can form solids, and its carbon graphite, with no barrier": [0.011, 0.0058, 0, 0, 0, 0, 0], "where_the_layer_swings_from_cycle_to_cycle_so_that_the_last_ones'_mean_is_given": "450 °C", "C left in broken ligands by its first dose": [11, 11, 13, 16, 20, 20, 20], "at_400_°C_where_the_cycles_give_no_growth": {"left_on_each_nm2": {"N*": 5.0, "CCHCHC*": 2.8, "CCHCHCHC*": 1.7}, "most_limiting_step": "Pt(MeCp)(CH3)3* → Pt(CH3)3* + (MeCp)*, in the dose and purge of Pt(MeCp)(CH3)3. Its barrier on the bare face is 0.44 eV. Made ten times faster both ways, it raises the growth a few cycles later from 0.0072 to 0.038, the most of 28 tried that pile up no residue. Over the last 20 of 200 more cycles the mean growth is 0.019 with that haste, and 0.0095 without."}}, "optB88-vdW": {"outcomes": {"50 to 300 °C": "no growth of Pt, with solid C favoured", "325 to 425 °C": "self-limited growth, with solid C favoured", "450 to 650 °C": "self-limited growth"}, "°C": [100, 150, 200, 250, 300, 350, 400], "Pt in a cycle": [0.009, 0.01, 0, 0, 0.036, 0.42, 1.1], "Pt from the precursor alone, with no sink for its carbon": [0.0076, 0.014, 0, 0, 0, 0, 0], "Pt from the precursor alone, if its residues can form solids, and its carbon graphite, with no barrier": [0.0076, 0.015, 0.0089, 0.044, 0.026, 0.029, 1.4], "still_changing_in_the_last_cycle": "150 °C", "earlier_cycles_that_did_grow_where_the_last_doesn't,_if_ten_or_more": {"200 °C": 12}, "C left in broken ligands by its first dose": [10, 11, 13, 14, 20, 21, 22], "at_300_°C_where_the_cycles_give_no_growth": {"left_on_each_nm2": {"N*": 4.7, "CCHCHCHC*": 4.2, "CCHCHC*": 0.27}, "most_limiting_step": "C* + N* → CN*, in the dose and purge of Pt(MeCp)(CH3)3. Its barrier on the bare face is 1.73 eV. Made ten times faster both ways, it raises the growth a few cycles later from 0.036 to 0.062, the most of 25 tried that pile up no residue. Over the last 20 of 200 more cycles the mean growth is 0.17 with that haste, and 0.033 without."}}, "RPBE": {"outcomes": {"50 to 650 °C": "no growth of Pt"}, "°C": [100, 150, 200, 250, 300, 350, 400], "Pt in a cycle": [0, 0, 0, 0, 0, 0, 0], "Pt from the precursor alone, with no sink for its carbon": [0, 0, 0, 0, 0, 0, 0], "Pt from the precursor alone, if its residues can form solids, and its carbon graphite, with no barrier": [0, 0, 0, 0, 0, 0, 0], "C left in broken ligands by its first dose": [0, 0, 0, 0, 0, 0, 0], "at_400_°C_where_the_cycles_give_no_growth": {"left_on_each_nm2": {"N*": 2.4}, "most_limiting_step": "Pt(MeCp)(CH3)3* → Pt(MeCp)(CH3)2* + CH3*, in the dose and purge of Pt(MeCp)(CH3)3. Its barrier on the bare face is 0.32 eV. Made ten times faster both ways, it raises the growth a few cycles later from 8.3e-07 to 7.7e-06, the most of 31 tried that pile up no residue. Over the last 20 of 200 more cycles the mean growth is 7.7e-06 with that haste, and 8.3e-07 without."}}, "rev-vdW-DF2, if every adsorbate crowds every other": {"50 to 425 °C": "no growth of Pt, with solid C favoured", "450 to 475 °C": "self-limited growth, with solid C favoured", "500 to 650 °C": "self-limited growth"}}, "one_simulated_cycle": {"about": "Cycle 8 of rev-vdW-DF2's simulation at 400 °C, on each nm². Only the largest amounts are given.", "doses": [{"dose": "Pt(MeCp)(CH3)3", "gases_given_off_less_taken_up": {"H2(g)": 12, "Pt(MeCp)(CH3)3(g)": -2.5, "HCN(g)": 1.6, "CH4(g)": 0.25, "cyclo[C(CH2)CHCHCHCH](g)": 0.076}, "left_after_its_purge": {"CCHCHCHC*": 3.3, "N*": 1.2, "CCHCHC*": 1.1}}, {"dose": "NH3", "gases_given_off_less_taken_up": {"H2(g)": 35, "NH3(g)": -26, "HCN(g)": 20, "N2(g)": 2.2}, "left_after_its_purge": {"N*": 2.1, "CN*": 0.66, "C*": 0.3}}]}, "simulated_window_up_to_400_°C": {"rev-vdW-DF2": "none", "r²SCAN+rVV10": "none", "optB88-vdW": "none", "RPBE": "none", "agreement": "No functional has one.", "rev-vdW-DF2, if every adsorbate crowds every other": "none", "self-limited growth, without the window's other conditions": {"rev-vdW-DF2": "375 to 400 °C", "r²SCAN+rVV10": "none", "optB88-vdW": "325 to 400 °C", "RPBE": "none"}}}